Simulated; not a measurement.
{"formula": "Tl2PuO2F4", "space_group": "C2/m", "property": "magnetic ground state among collinear orders", "method": {"name": "r²SCAN+U (U = 1 eV on Pu)", "program": "dft", "known_error": "Our tests don't give its error for the magnetic order of a compound of Np or Pu, and it can choose the wrong order, or give one to a crystal that really has none."}, "notes": ["The moments are spins alone, and a site's is that within a sphere whose radius is about 0.4 of its atom's shortest bond.", "The values with spin–orbit coupling rest on a further run, with no atom moved and the spins started along c. All the others leave it out. A small change in an actinide's spin doesn't show that the coupling matters little.", "The moments on plutonium are the spins alone, without the orbital moment, which opposes the spin and is usually as large or larger. The real moments on plutonium, and their order, may be quite different, or they may vanish."], "caution": "Some of these results are doubtful; see the notes after them.", "values": {"magnetic_order": "ferromagnetic", "kind_of_order_is_decided_in_this_method": false, "net_moment_μB_per_formula_unit": 2.0, "magnetisation_T": 0.15, "site_moments_μB": {"Pu": 1.67, "O": -0.11}, "with_spin_orbit": {"sizes_of_spin_moments_μB": {"Pu": 1.54}, "net_spin_moment_μB_per_formula_unit": 1.87}, "without_it_on_the_same_k_points": {"sizes_of_spin_moments_μB": {"Pu": 1.67}, "net_spin_moment_μB_per_formula_unit": 2.0}, "list_of_orders": [{"order": "spins opposed in all of the Pu–Pu pairs at 4.78 Å and half at 6.13 Å", "energy_meV_per_magnetic_atom": 0.0}, {"order": "spins opposed in none of the Pu–Pu pairs at 4.78 Å and half at 6.13 Å", "energy_meV_per_magnetic_atom": 0.0}, {"order": "parallel spins", "energy_meV_per_magnetic_atom": 0}, {"order": "spins opposed in all of the Pu–Pu pairs at 4.78 Å and none at 6.13 Å", "energy_meV_per_magnetic_atom": 0.1}]}, "structure": {"cell": {"a": 10.446, "b": 6.414, "c": 4.781, "beta": 90.68}, "sites": [["Tl", "4i", 0.3457, 0, 0.6755], ["Pu", "2a", 0, 0, 0], ["O", "4i", 0.1332, 0, 0.2299], ["F", "8j", 0.0859, 0.2592, 0.7602]], "relaxed_in": "r²SCAN+U (U = 1 eV on Pu)", "starting_structure": "a calculated one from the Alexandria database"}, "ground_state": {"method": "r²SCAN+U", "program": "dft", "energy_above_hull_meV_per_atom": 88}, "notes_on_the_results": {"notes": ["By their coarse meshes of k-points, the list's energies can be several meV off.", "The lowest orders that were compared lie within 1 meV per magnetic atom of each other, so in this method the crystal would order only below about 10 K, if at all, unless other pairs of spins couple more strongly.", "The magnetic order is undecided, since the lowest states are too close to rank with confidence. One of them has opposed spins and no net moment, and the values are for another.", "This is the lowest state found from seven collinear starts. The list's distances and energies, per Pu, are from rougher runs with fewer k-points, on the structure relaxed from parallel spins. With the full k-points, and relaxed only where that promised a gain, the best other state lies within 0.1 meV per Pu of it. The list leaves out further states, from +0.1 up.", "The electrons with a U may settle in several states, and this is the lowest that a search found in this cell."]}}